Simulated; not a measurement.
{"formula": "Zr8Rh3Cu", "space_group": "P4/mmm", "property": "electric field gradients and quadrupole couplings", "method": {"name": "r²SCAN", "program": "dft", "known_error": "In our tests on 74 crystals, 83 quadrupole couplings of various elements lay typically 10% from the measured ones, and within 25% four times in five, though small ones can be far off."}, "notes": ["The gradients are for atoms at rest. Vzz is the tensor's principal value of largest size. A coupling is the size of eQVzz/h, for the isotope's tabulated quadrupole moment Q (Stone, IAEA, INDC(NDS)-0833, 2021). A site's number counts its element's sites in the structure's order."], "values": {"sites": {"Zr1": {"Vzz_1e21_V_per_m2": 3.14, "asymmetry": 0.0, "isotope": "91Zr", "quadrupole_coupling_size_MHz": 13.4, "highest_NQR_line_MHz": 4.01}, "Zr2": {"Vzz_1e21_V_per_m2": -0.49, "asymmetry": 0.0, "isotope": "91Zr", "quadrupole_coupling_size_MHz": 2.1, "highest_NQR_line_MHz": 0.629}, "Zr3": {"Vzz_1e21_V_per_m2": 3.03, "asymmetry": 0.0, "isotope": "91Zr", "quadrupole_coupling_size_MHz": 12.9, "highest_NQR_line_MHz": 3.87}, "Zr4": {"Vzz_1e21_V_per_m2": 2.53, "asymmetry": 0.0, "isotope": "91Zr", "quadrupole_coupling_size_MHz": 10.8, "highest_NQR_line_MHz": 3.24}, "Rh1": {"Vzz_1e21_V_per_m2": -2.11, "asymmetry": 0.0}, "Rh2": {"Vzz_1e21_V_per_m2": -2.88, "asymmetry": 0.0}, "Cu": {"Vzz_1e21_V_per_m2": -4.27, "asymmetry": 0.0, "Vzz_axis": "along c", "isotope": "63Cu", "quadrupole_coupling_size_MHz": 22.7, "highest_NQR_line_MHz": 11.4}}}, "structure": {"cell": {"a": 3.289, "c": 21.455}, "sites": [["Zr", "2g", 0, 0, 0.1714], ["Zr", "2g", 0, 0, 0.3242], ["Zr", "2h", 0.5, 0.5, 0.0764], ["Zr", "2h", 0.5, 0.5, 0.4212], ["Rh", "1a", 0, 0, 0], ["Rh", "2h", 0.5, 0.5, 0.2474], ["Cu", "1b", 0, 0, 0.5]], "relaxed_in": "r²SCAN", "starting_structure": "a calculated one, made by putting other elements into a structure from the Materials Project or the Crystallography Open Database and relaxing it with the learned potential PET-OMat"}, "ground_state": {"method": "r²SCAN", "program": "dft", "energy_above_hull_meV_per_atom": 13, "magnetic_order": "none"}, "notes_on_the_results": {"notes": ["By Löwdin's projections, Cu's d orbitals hold 9.68 electrons, and dxy + dx²−y² − (dxz + dyz)/2 − dz² is −0.03, with z along the axis of Vzz. These counts move charge from anions to cations, so they compare only between sites with like neighbours, and to about 0.03 electron. A positive imbalance makes Vzz more positive, but uneven p orbitals, which aren't counted, often outweigh it.", "At Zr1, Zr2, Zr3, Zr4, Rh1 and Rh2, a coarser mesh of k-points may change the gradient by up to a quarter, or by 0.04 × 10²¹ V/m² where it is small."]}, "run_times": {"this_property": ["r²SCAN single point with electric field gradients (12 atoms, 784 k-points): 16 s on 16 vCPUs (AMD EPYC).", "r²SCAN single point with electric field gradients (12 atoms, 484 k-points): 34 s on 4 vCPUs (AMD EPYC).", "r²SCAN single point (12 atoms, 484 k-points): 42 s on 4 vCPUs (AMD EPYC).", "Together these used 9.3 vCPU-minutes."]}}